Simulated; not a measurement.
{"formula": "Li2PaCl6", "space_group": "P4_2/mnm", "property": "relaxed structure and formation energy", "method": {"name": "r²SCAN", "program": "dft", "known_error": "On compounds of Pa to Cm in our tests, with or without rVV10, it missed over 50 measured formation enthalpies by 0.07 to 0.08 eV per atom and 147 volumes by 2.2% on average. Its competing phases and elements may have used any of our builds. Put on one zero, their energies agreed within 0.13 meV per atom in nine of ten, but about one magnetic run in fifty ended in another state."}, "notes": ["A learned potential took the relaxation's first steps, and DFT finished it. No distortion of lower symmetry was looked for, except any that an order of spins or orbitals brings, so the crystal may be unstable against one.", "The values with spin–orbit coupling rest on a further run, with no atom moved and the spins started along c. All the others leave it out. With Pa to Cm we haven't tested the coupling's effect on the formation energy against measurement, and it can differ much between functionals and between programs.", "The hull is built from a list of measured and predicted phases of these elements, in the same method. Most of those were relaxed by a learned potential and then loosely by DFT, which in a few left the potential's cell as it was.", "In our tests the cohesive energies of Th to Cm missed by up to 1 eV per atom.", "A label such as Cl1 counts that element's sites, in the structure's order.", "The formation energy is relative to bcc Li, tetragonal Pa and Cl₂ molecules.", "Few compounds of Pa have been made, so a missing competing phase is likelier than usual.", "A partly filled 5f shell has several states in r²SCAN, and a calculation can end in one that is up to 0.1 eV per atom above the lowest, with another gap and another ranking of the magnetic orders.", "The moments on protactinium are the spins alone, without the orbital moment, which opposes the spin and is usually as large or larger. The real moments on protactinium, and their order, may be quite different, or they may vanish.", "Protactinium has no stable isotope, so this crystal is radioactive.", "With spin–orbit coupling a gap in r²SCAN is usually too narrow, so it needn't be nearer the real one than the gap without.", "r²SCAN can choose the wrong magnetic order, or give one to a crystal that really has none."], "caution": "Some of these results are doubtful; see the notes after them.", "structure": {"cell": {"a": 6.207, "c": 11.594}, "sites": [["Li", "4e", 0, 0, 0.3344], ["Pa", "2a", 0, 0, 0], ["Cl", "4f", 0.3041, 0.3041, 0], ["Cl", "8j", 0.2982, 0.2982, 0.3297]], "relaxed_in": "r²SCAN", "before_relaxation": {"source": "a calculated one from the Open Quantum Materials Database", "space_group": "P4_2/mnm", "cell": {"a": 6.194, "c": 11.554}, "sites": [["Li", "4e", 0, 0, 0.334], ["Pa", "2a", 0, 0, 0], ["Cl", "4f", 0.3044, 0.3044, 0], ["Cl", "8j", 0.2983, 0.2983, 0.3291]]}}, "values": {"formation_energy_eV_per_atom": -2.165, "energy_above_hull_meV_per_atom": 0, "cohesive_energy_eV_per_atom": 4.09, "band_gap_eV": 1.3, "gap_is_direct": false, "least_direct_gap_eV": 1.32, "density_g_per_cm3": 3.4, "volume_Å3_per_atom": 24.81, "magnetic_order": "ferromagnetic", "kind_of_order_is_decided_in_this_method": false, "net_moment_μB_per_formula_unit": 1.0, "formation_energy_with_spin_orbit_eV_per_atom": -2.163, "band_gap_with_spin_orbit_eV": 1.08, "dimensions_of_bonding": 3, "is_polar": false, "nearest_neighbours_Å": {"Li–Cl": 2.58, "Pa–Cl": 2.65}, "neighbours": {"Li": "6 Cl (2 at 2.58, 2 at 2.60 and 2 at 2.62 Å) [LiCl₆ octahedron, angles 84 to 95°]", "Pa": "6 Cl (4 at 2.65 and 2 at 2.67 Å) [PaCl₆ octahedron, angles 84 to 96°]", "Cl1": "2 Li at 2.58 Å and 1 Pa at 2.67 Å", "Cl2": "2 Li at 2.60 and 2.62 Å and 1 Pa at 2.65 Å"}, "shortest_distances_of_other_pairs_Å": {"Li–Li": 3.84, "Li–Pa": 3.88}, "lowest_mixture_of_other_formulas": [{"formula": "PaCl4", "space_group": "I4_1/amd", "share_of_atoms": 0.556, "formation_energy_eV_per_atom": -2.242, "structure_is_from": "the Materials Project"}, {"formula": "LiCl", "space_group": "Fm-3m", "share_of_atoms": 0.444, "formation_energy_eV_per_atom": -2.071, "structure_is_from": "the Materials Project"}], "energy_above_that_mixture_meV_per_atom": 0}, "notes_on_the_results": {"notes": ["The lowest orders that were compared lie within 1 meV per magnetic atom of each other, so in this method the crystal would order only below about 10 K, if at all, unless other pairs of spins couple more strongly.", "Through its 6 Cl, Li shares edges with 1 Li and 1 Pa, and corners with 4 Li (Li–Cl–Li 134°) and 4 Pa. Through its 6 Cl, Pa shares edges with 2 Li, and corners with 8 Li.", "Another structure of this formula, one built by analogy with a form of Li₂UCl₆, in space group P-31m, lies 1 meV per atom above the crystal, which counts as a tie, and its volume is about 4% smaller.", "The magnetic order is undecided, since the lowest states are too close to rank with confidence.", "The band gap is indirect, from Γ to A. Both edges of the gap belong to the majority spin. The least direct gap within one spin lies at a point near k = (0.25, 0.25, 0.5). r²SCAN puts the filled 5f levels of protactinium too high and the empty ones too low, so the real gap may be much wider than r²SCAN's, as it was by 1.5 to 2 eV in our tests of three dioxides. Here k is in the reciprocal axes of the conventional cell."]}, "run_times": {"relaxation_and_ground_state": ["The learned potential PET-MAD, first guess at the structure, which DFT may not use (18 atoms): 12 s on 4 vCPUs (AMD EPYC).", "r²SCAN single point, 5 runs (18 atoms): from 6 s (32 k-points, light settings) to 20 s (36 k-points, spin-polarised, light settings) on 4 vCPUs, summing to 60 s.", "r²SCAN single point, 7 runs (spin-polarised): from 7 s (18 atoms, 100 k-points) to 37 s (36 atoms, 64 k-points) on 16 vCPUs, summing to 1.7 min.", "r²SCAN relaxation (18 atoms, 32 k-points, spin-polarised, 5 steps): 16 s on 16 vCPUs (Intel Xeon).", "r²SCAN single point with band energies, 3 runs (18 atoms, spin-polarised): from 11 s (128 k-points, bands at 28 k-points) to 27 s (128 k-points, bands at 24 k-points) on 16 vCPUs, summing to 49 s.", "r²SCAN+SOC single point with band energies, 2 runs (18 atoms, 16 k-points): 20 s (with a search for the band edges over many further k-points) and 24 s (bands at 14 k-points) on 16 vCPUs (Intel Xeon).", "Together these used 62 vCPU-minutes."]}}